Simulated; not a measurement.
{"formula": "V4GaC2Sb", "space_group": "P-6m2", "property": "relaxed structure and formation energy", "method": {"name": "r²SCAN", "program": "dft", "known_error": "On magnetic metals in our tests, it missed measured formation enthalpies by 0.08 eV per atom and volumes by 2% on average. Its competing phases and elements may have used any of our builds. Put on one zero, their energies agreed within 0.13 meV per atom in nine of ten, but about one magnetic run in fifty ended in another state."}, "notes": ["A learned potential took the relaxation's first steps, and DFT finished it. No distortion of lower symmetry was looked for, except any that an order of spins or orbitals brings, so the crystal may be unstable against one.", "The values with spin–orbit coupling rest on a further run, with no atom moved and the spins started along c. All the others leave it out.", "The hull is built from a list of measured and predicted phases of these elements, in the same method. Most of those were relaxed by a learned potential and then loosely by DFT, which in a few left the potential's cell as it was.", "In our tests the cohesive energies of 22 transition metals missed by 0.4 eV per atom on average, and a compound carries its elements' errors in proportion.", "The states at the Fermi level are averaged over about 0.1 eV.", "A label such as V1 counts that element's sites, in the structure's order.", "Our list of phases has no other structure of this formula, so none was compared.", "r²SCAN can give a metal moments that are too large, or that the real one lacks, and can choose the wrong order."], "caution": "Some of these results are doubtful; see the notes after them.", "structure": {"cell": {"a": 3.06, "c": 12.552}, "sites": [["V", "2g", 0, 0, 0.3262], ["V", "2h", "1/3", "2/3", 0.1627], ["Ga", "1a", 0, 0, 0], ["C", "2i", "2/3", "1/3", 0.2446], ["Sb", "1d", "1/3", "2/3", 0.5]], "relaxed_in": "r²SCAN", "before_relaxation": {"source": "a calculated one from the Open Quantum Materials Database", "space_group": "P-6m2", "cell": {"a": 3.061, "c": 12.62}, "sites": [["V", "2g", 0, 0, 0.3274], ["V", "2h", "1/3", "2/3", 0.1634], ["Ga", "1a", 0, 0, 0], ["C", "2i", "2/3", "1/3", 0.2455], ["Sb", "1d", "1/3", "2/3", 0.5]]}}, "values": {"formation_energy_eV_per_atom": -0.425, "energy_above_hull_meV_per_atom": 107, "cohesive_energy_eV_per_atom": 5.34, "band_gap_eV": 0.0, "states_at_fermi_level_per_eV_per_atom": 0.53, "unenhanced_sommerfeld_coefficient_mJ_per_K2_per_mol_of_atoms": 1.24, "density_g_per_cm3": 6.84, "volume_Å3_per_atom": 12.72, "magnetic_order": "ferromagnetic", "kind_of_order_is_decided_in_this_method": false, "net_moment_μB_per_formula_unit": 0.98, "formation_energy_with_spin_orbit_eV_per_atom": -0.424, "band_gap_with_spin_orbit_eV": 0.0, "states_at_fermi_level_with_spin_orbit_per_eV_per_atom": 0.53, "dimensions_of_bonding": 3, "is_polar": false, "nearest_neighbours_Å": {"V–C": 2.04, "V–Ga": 2.7, "V–Sb": 2.81}, "neighbours": {"V1": "3 C at 2.04 Å, 9 V (3 at 2.71 and 6 at 3.06 Å) and 3 Sb at 2.81 Å", "V2": "3 C at 2.04 Å, 3 Ga at 2.70 Å and 9 V (3 at 2.71 and 6 at 3.06 Å)", "Ga": "6 V at 2.70 Å and 6 Ga at 3.06 Å [anticuboctahedron]", "C": "6 V at 2.04 Å [CV₆ octahedron, angles 83 to 97°]", "Sb": "6 V at 2.81 Å and 6 Sb at 3.06 Å [anticuboctahedron]"}, "lowest_mixture_of_other_formulas": [{"formula": "V2GaC", "space_group": "P6_3/mmc", "share_of_atoms": 0.5, "formation_energy_eV_per_atom": -0.586, "structure_is_from": "the Materials Project"}, {"formula": "V6C5", "space_group": "P3_112", "share_of_atoms": 0.275, "formation_energy_eV_per_atom": -0.662, "structure_is_from": "the Materials Project"}, {"formula": "V3Sb4", "space_group": "C2/m", "share_of_atoms": 0.175, "formation_energy_eV_per_atom": -0.247, "structure_is_from": "Alexandria"}, {"formula": "VSb", "space_group": "Cmcm", "share_of_atoms": 0.05, "formation_energy_eV_per_atom": -0.275, "structure_is_from": "the Materials Project"}], "energy_above_that_mixture_meV_per_atom": 107}, "notes_on_the_results": {"notes": ["Through its 3 C, each V shares edges with 3 V, and corners with 9 V (V–C–V 97 to 180°). That count leaves out Ga and Sb.", "The formation energy is relative to bcc V, α-Ga, graphite and rhombohedral Sb.", "The magnetic order is undecided, since the lowest states are too close to rank with confidence."]}, "run_times": {"relaxation_and_ground_state": ["The learned potential PET-OMat, first guess at the structure, which DFT may not use (8 atoms): 8 s on 4 vCPUs (AMD EPYC).", "r²SCAN single point, 12 runs: from 8 s (8 atoms, 432 k-points, light settings) to 36 s (8 atoms, 1,024 k-points, spin-polarised) on 4 vCPUs (AMD EPYC), summing to 4.7 min.", "r²SCAN single point, 9 runs (16 atoms, spin-polarised): from 12 s (216 k-points, light settings) to 29 s (288 k-points, light settings) on 16 vCPUs (AMD EPYC), summing to 2.5 min.", "r²SCAN relaxation, 2 runs (spin-polarised, 5 steps): 11 s (8 atoms, 432 k-points) and 37 s (16 atoms, 192 k-points) on 16 vCPUs (AMD EPYC).", "r²SCAN single point, 2 runs (8 atoms, 432 k-points, spin-polarised, light settings): 2.2 to 2.8 min each on 4 vCPUs (AMD EPYC).", "r²SCAN single point with band energies (8 atoms, 1,024 k-points, bands at 204 k-points, spin-polarised): 16 s on 16 vCPUs (AMD EPYC).", "r²SCAN single point with density of states (8 atoms, 300 k-points, 2,400-point k-mesh for the density of states, spin-polarised): 12 s on 16 vCPUs (AMD EPYC).", "r²SCAN+SOC single point with density of states (8 atoms, 300 k-points, 2,400-point k-mesh for the density of states): 36 s on 16 vCPUs (AMD EPYC).", "Together these used 1.8 vCPU-hours."]}}